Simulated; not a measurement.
{"formula": "Sb2O(SO4)(TeO3)", "space_group": "P-1", "property": "Mössbauer parameters", "of": {"nucleus": "121Sb"}, "method": {"name": "r²SCAN", "program": "dft", "known_error": "In our tests its isomer shifts missed 16 measured ones by 0.5 mm/s on average, and its quadrupole couplings missed 83 measured ones of various elements, three of them Sb's, by 10% in the median."}, "notes": ["The parameters are for atoms at rest. Velocities are for the γ ray of 37.13 keV. The coupling is eQVzz, for the ground level's tabulated quadrupole moment Q of −543 mb (Stone, IAEA, INDC(NDS)-0833, 2021). A site's number counts its element's sites in the structure's order.", "The isomer shift is against InSb, from the density at the nucleus by a straight line that is fitted to the measured shifts of 16 sites. In our tests that line put InSb itself at +0.47 mm/s, and not at zero. How well it ranks similar crystals hasn't been tested.", "Spin–orbit coupling is left out, which can move the gradients at and beside Sb and Te. In our tests it moved some heavy elements' by next to nothing, and Bi's in Bi₂Se₃ by over half.", "The remaining notes are on the crystal's structure and ground state.", "The gap in r²SCAN is typically 20 to 30% too narrow, by our tests."], "values": {"sites": {"Sb1": {"isomer_shift_mm_per_s": -5.9, "quadrupole_coupling_mm_per_s": 16.18, "Vzz_1e21_V_per_m2": -36.9, "asymmetry": 0.33, "Vzz_axis": "at 46° to its shortest bond (to O)"}, "Sb2": {"isomer_shift_mm_per_s": -4.44, "quadrupole_coupling_mm_per_s": 16.2, "Vzz_1e21_V_per_m2": -36.9, "asymmetry": 0.43, "Vzz_axis": "at 44° to its shortest bond (to O)"}}, "mean_isomer_shift_mm_per_s": -5.17}, "structure": {"cell": {"a": 5.631, "b": 7.328, "c": 9.638, "alpha": 96.9, "beta": 90.74, "gamma": 110.42}, "sites": [["Sb", "2i", 0.1509, 0.1256, 0.1936], ["Sb", "2i", 0.1514, 0.8353, 0.5015], ["Te", "2i", 0.2194, 0.5348, 0.7677], ["S", "2i", 0.3991, 0.7492, 0.1104], ["O", "2i", 0.0555, 0.0337, 0.3819], ["O", "2i", 0.0593, 0.7039, 0.7036], ["O", "2i", 0.1468, 0.3818, 0.5853], ["O", "2i", 0.276, 0.861, 0.2103], ["O", "2i", 0.2671, 0.5385, 0.1165], ["O", "2i", 0.3312, 0.1895, 0.8469], ["O", "2i", 0.3629, 0.7954, 0.9666], ["O", "2i", 0.4685, 0.3117, 0.2973]], "relaxed_in": "r²SCAN", "starting_structure": "a calculated one from the Open Quantum Materials Database"}, "ground_state": {"method": "r²SCAN", "program": "dft", "energy_above_hull_meV_per_atom": 0, "magnetic_order": "none"}, "notes_on_the_results": {"notes": ["By Löwdin's projections, Sb1's valence shell holds 1.76 s and 1.72 p electrons, of which the p orbital along the axis of Vzz holds 0.76 electrons, and the two across it 0.48 each on average; Sb2's valence shell holds 1.72 s and 1.82 p electrons, of which the p orbital along the axis of Vzz holds 0.81 electrons, and the two across it 0.50 each on average. These counts move charge from anions to cations, so they compare only between sites with like neighbours, and to about 0.03 electron. In our tests such counts followed large changes of a gradient, but not always those of about 10%. In a few test crystals an s electron was worth about −19 mm/s of shift, and a p electron +1."]}, "run_times": {"this_property": ["r²SCAN single point with electric field gradients (24 atoms, 120 k-points): 16 s on 16 vCPUs (AMD EPYC).", "r²SCAN single point (24 atoms, 120 k-points): 25 s on 16 vCPUs (AMD EPYC).", "Together these used 11 vCPU-minutes."]}}